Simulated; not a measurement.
{"formula": "GaBr3", "space_group": "P2_1/c", "property": "relaxed structure and ground state", "method": {"name": "PBEsol", "program": "dft", "in_general": "The crystal is relaxed with density functional theory in a plane-wave PAW code, using PBEsol, a GGA functional, with spin. DFT starts from a learned potential's guess (PET-MAD or PET-OMat) where that lies near the starting structure, and from the starting structure too where the guess goes far. A few collinear magnetic orders are tried wherever a moment survives, and the relaxation keeps the starting symmetry unless such an order lowers it. All this is at 0 K, for perfectly ordered crystals, without zero-point energy, spin–orbit coupling, a Hubbard U or long-range dispersion forces."}, "structure": {"cell": {"a": 8.983, "b": 5.785, "c": 11.041, "beta": 107.65}, "sites": [["Ga", "4e", 0.1975, 0.0036, 0.0486], ["Br", "4e", 0.0017, 0.7195, 0.3861], ["Br", "4e", 0.3232, 0.2542, 0.4504], ["Br", "4e", 0.3282, 0.7339, 0.7094]], "relaxed_in": "PBEsol", "starting_structure": "a measured one from the Crystallography Open Database", "before_relaxation": {"space_group": "P2_1/c", "cell": {"a": 8.874, "b": 5.637, "c": 11.006, "beta": 107.81}, "sites": [["Ga", "4e", 0.2005, 0.0022, 0.0496], ["Br", "4e", 0.0014, 0.7233, 0.385], ["Br", "4e", 0.3276, 0.2485, 0.4531], ["Br", "4e", 0.3297, 0.7439, 0.7096]]}}, "values": {"volume_Å3_per_atom": 34.18, "density_g_per_cm3": 3.76, "formation_energy_eV_per_atom": -0.78, "band_gap_eV": 3.22, "least_direct_gap_eV": 3.22, "magnetic_order": "none"}, "measured": ["Measured at an unlisted temperature: a = 8.874 Å, b = 5.637 Å, c = 11.006 Å and β = 107.81° (Zeitschrift für Kristallographie 219, 88, 2004; COD 8103998). The relaxed volume is 4.3% larger. In the measured cell, the relaxed fractional coordinates put every atom within 0.06 Å of its measured place."], "notes_on_the_results": {"notes": ["Relaxed GaBr₃: space group P2_1/c, 16 atoms in the primitive cell, 34.18 Å³ per atom, 3.76 g/cm³", "Neighbours: Ga has 4 Br (2 at 2.27 and 2 at 2.46 Å) [GaBr₄ tetrahedron, angles 93 to 122°]. Br1 has 2 Ga at 2.46 Å (87° apart). Br2 has 1 Ga at 2.27 Å. Br3 has 1 Ga at 2.27 Å. The shortest Ga–Ga distance is 3.38 Å.", "The strongest bonds, judged by their lengths, form separate Ga₂Br₆ groups, and the shortest contact between those is Br–Br at 3.89 Å.", "Formation energy: −0.780 eV per atom, from α-Ga (space group Cmce) and solid Br₂ (space group Cmce).", "Magnetism: no moments survive from a start with parallel spins.", "Band gap (PBEsol): 3.22 eV, direct, at Γ. The valence bands are as high at a point near k = (0.37, 0.38, 0.33), to within 0.01 eV. Here k is in the reciprocal axes of the conventional cell."]}, "run_times": {"this_calculation": ["PBEsol single point (16 atoms, 24 k-points, spin-polarised): 11 s on 4 vCPUs (AMD EPYC).", "PBEsol relaxation (16 atoms, 24 k-points, 8 steps): 19 s on 4 vCPUs (AMD EPYC).", "PBEsol relaxation (16 atoms, 80 k-points, 2 steps): 6 s on 16 vCPUs (AMD EPYC).", "PBEsol single point with band energies (16 atoms, 24 k-points, bands at 55 k-points): 15 s on 16 vCPUs (AMD EPYC).", "PBEsol single point with band energies, 3 runs (16 atoms, 24 k-points): from 9 s (bands at 15 k-points) to 12 s (bands at 26 k-points) on 4 vCPUs (AMD EPYC), summing to 31 s.", "Together these used 9.7 vCPU-minutes."]}}